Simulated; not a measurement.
{"formula": "C4H12Mo5N2O16", "space_group": "C2/c", "property": "electric field gradients and quadrupole couplings", "method": {"name": "r²SCAN+U+rVV10 (U = 2.7 eV on Mo)", "program": "dft", "known_error": "In our tests on 74 crystals, none a known magnet or with a U, 83 quadrupole couplings lay typically 10% from the measured ones, but small ones can be far off, and in four salts with nearly degenerate d orbitals Fe's Mössbauer splittings were mostly 1.6 to 3 times too large."}, "notes": ["The gradients are for atoms at rest. Vzz is the tensor's principal value of largest size. A coupling is the size of eQVzz/h, for the isotope's tabulated quadrupole moment Q (Stone, IAEA, INDC(NDS)-0833, 2021). A site's number counts its element's sites in the structure's order.", "Our tests had no ²H, and no ¹⁴N in a molecule. Where water or a CH₃, NH₃ or NH₄ group turns, a measured coupling is an average, and can be far smaller.", "The remaining notes are on the crystal's structure and ground state.", "In our tests on oxides, the gap in r²SCAN with a U missed measured ones by 0.5 eV on average, and was about as often too wide as too narrow."], "caution": "Some of these results are doubtful; see the notes after them.", "values": {"sites": {"N": {"Vzz_1e21_V_per_m2": -2.99, "asymmetry": 0.89, "Vzz_axis": "at 45° to the line to its nearest atom, an H", "isotope": "14N", "quadrupole_coupling_size_MHz": 1.48, "highest_NQR_line_MHz": 1.44}, "H1": {"Vzz_1e21_V_per_m2": 2.2, "asymmetry": 0.04, "isotope": "2H", "quadrupole_coupling_size_MHz": 0.152, "highest_NQR_line_MHz": 0.115}, "H2": {"Vzz_1e21_V_per_m2": 2.44, "asymmetry": 0.05, "isotope": "2H", "quadrupole_coupling_size_MHz": 0.168, "highest_NQR_line_MHz": 0.128}, "H3": {"Vzz_1e21_V_per_m2": 2.67, "asymmetry": 0.06, "isotope": "2H", "quadrupole_coupling_size_MHz": 0.185, "highest_NQR_line_MHz": 0.141}, "H4": {"Vzz_1e21_V_per_m2": 2.72, "asymmetry": 0.08, "isotope": "2H", "quadrupole_coupling_size_MHz": 0.188, "highest_NQR_line_MHz": 0.145}, "H5": {"Vzz_1e21_V_per_m2": 2.68, "asymmetry": 0.04, "isotope": "2H", "quadrupole_coupling_size_MHz": 0.185, "highest_NQR_line_MHz": 0.141}, "H6": {"Vzz_1e21_V_per_m2": 2.64, "asymmetry": 0.06, "isotope": "2H", "quadrupole_coupling_size_MHz": 0.183, "highest_NQR_line_MHz": 0.14}, "Mo1": {"Vzz_1e21_V_per_m2": 6.84, "asymmetry": 0.73, "isotope": "95Mo", "quadrupole_coupling_size_MHz": 3.64, "highest_NQR_line_MHz": 1.01}, "Mo2": {"Vzz_1e21_V_per_m2": 9.85, "asymmetry": 0.9, "isotope": "95Mo", "quadrupole_coupling_size_MHz": 5.24, "highest_NQR_line_MHz": 1.41}, "Mo3": {"Vzz_1e21_V_per_m2": 5.95, "asymmetry": 0.55, "isotope": "95Mo", "quadrupole_coupling_size_MHz": 3.17, "highest_NQR_line_MHz": 0.903}, "C1": {"Vzz_1e21_V_per_m2": 3.41, "asymmetry": 0.36}, "C2": {"Vzz_1e21_V_per_m2": 3.59, "asymmetry": 0.35}, "O1": {"Vzz_1e21_V_per_m2": 4.64, "asymmetry": 0.82, "isotope": "17O", "quadrupole_coupling_size_MHz": 2.87, "highest_NQR_line_MHz": 0.783}, "O2": {"Vzz_1e21_V_per_m2": -2.63, "asymmetry": 0.31, "isotope": "17O", "quadrupole_coupling_size_MHz": 1.63, "highest_NQR_line_MHz": 0.48}, "O3": {"Vzz_1e21_V_per_m2": 6.11, "asymmetry": 0.74, "isotope": "17O", "quadrupole_coupling_size_MHz": 3.78, "highest_NQR_line_MHz": 1.04}, "O4": {"Vzz_1e21_V_per_m2": -3.07, "asymmetry": 0.1, "isotope": "17O", "quadrupole_coupling_size_MHz": 1.9, "highest_NQR_line_MHz": 0.569}, "O5": {"Vzz_1e21_V_per_m2": -4.81, "asymmetry": 0.94, "isotope": "17O", "quadrupole_coupling_size_MHz": 2.98, "highest_NQR_line_MHz": 0.796}, "O6": {"Vzz_1e21_V_per_m2": 4.06, "asymmetry": 0.29, "isotope": "17O", "quadrupole_coupling_size_MHz": 2.51, "highest_NQR_line_MHz": 0.742}, "O7": {"Vzz_1e21_V_per_m2": 2.37, "asymmetry": 0.54, "isotope": "17O", "quadrupole_coupling_size_MHz": 1.47, "highest_NQR_line_MHz": 0.419}, "O8": {"Vzz_1e21_V_per_m2": 5.16, "asymmetry": 0.28, "isotope": "17O", "quadrupole_coupling_size_MHz": 3.2, "highest_NQR_line_MHz": 0.944}}}, "structure": {"cell": {"a": 23.288, "b": 5.54, "c": 14.266, "beta": 115.99}, "sites": [["N", "8f", 0.185, 0.2579, 0.4245], ["H", "8f", 0.1458, 0.1842, 0.361], ["H", "8f", 0.1674, 0.4155, 0.4421], ["H", "8f", 0.1662, 0.0672, 0.5355], ["H", "8f", 0.2157, 0.0837, -0.0107], ["H", "8f", 0.2192, 0.4384, 0.3294], ["H", "8f", 0.2486, 0.1416, 0.3656], ["Mo", "4e", 0, 0.1498, 0.25], ["Mo", "8f", 0.055, 0.3324, 0.9789], ["Mo", "8f", 0.0938, 0.2112, 0.6895], ["C", "8f", 0.2056, 0.0905, 0.5146], ["C", "8f", 0.237, 0.3095, 0.3935], ["O", "8f", 0.0108, 0.1676, 0.8562], ["O", "8f", 0.0245, 0.3389, 0.3563], ["O", "8f", 0.0483, 0.3874, 0.5592], ["O", "8f", 0.0666, 0.108, 0.069], ["O", "8f", 0.0838, 0.0482, 0.2716], ["O", "8f", 0.1067, 0.4442, 0.7733], ["O", "8f", 0.1306, 0.3818, 0.99], ["O", "8f", 0.1685, 0.1558, 0.6996]], "relaxed_in": "r²SCAN+U+rVV10 (U = 2.7 eV on Mo)", "starting_structure": "a measured one from the Crystallography Open Database"}, "ground_state": {"method": "r²SCAN+U+rVV10", "program": "dft", "energy_above_hull_meV_per_atom": 186, "magnetic_order": "none"}, "notes_on_the_results": {"notes": ["By Löwdin's projections, N's p orbital along the axis of Vzz holds 1.43 electrons, and the two across it 1.26 each on average. These counts move charge from anions to cations, so they compare only between sites with like neighbours, and to about 0.03 electron. In our tests an imbalance of under 0.2 electron followed the gradient poorly.", "Where the asymmetry is near 1, Vzz's sign and axis say little."]}, "run_times": {"this_property": ["r²SCAN+U+rVV10 single point with electric field gradients (78 atoms, 60 k-points): 61 s on 16 vCPUs (Intel Xeon).", "r²SCAN+U+rVV10 single point (78 atoms, 60 k-points): 1.9 min on 16 vCPUs (Intel Xeon).", "Together these used 46 vCPU-minutes."]}}